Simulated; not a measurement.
{"formula": "MgCd2Se2S", "space_group": "Cmc2_1", "property": "point defect", "of": {"defect": "interstitial H"}, "method": {"name": "HSE06 supercell at one k-point, with the atoms held where r²SCAN+rVV10 left them after a search in PBEsol, and corrected for its size", "program": "VASP 6.6.1, with our DFT code for the band gap and the permittivities, and pydefect 0.10.1 for the correction", "known_error": "Hydrogen's levels were 0.09 eV from measured ones on average in eight semiconductors."}, "notes": ["Charges from +1 to −1 were calculated, in a supercell of 48 atoms whose images lie 10.0 Å apart. There, at one mean-value k-point, away from Γ, VASP relaxed eleven defect structures with PBEsol, and then, with r²SCAN+rVV10, the best at each charge that the defect held. A relaxation stops, often at its first step in the second functional, once it is predicted to gain under 4 meV more in the first or 8 meV in the second, and that gain is counted. One that runs out of steps may have up to 50 meV left. The size correction (after Kumagai and Oba) uses a static permittivity of 8.1 to 8.7 by axis.", "Only its likeliest places were calculated, so a lower one may have been missed. Only the nearest neighbours are listed, so longer bonds may be left out.", "The remaining notes are on the crystal's structure and ground state.", "The gap in r²SCAN+rVV10 is typically 20 to 30% too narrow, by our tests."], "caution": "Some of these results are doubtful; see the notes after them.", "values": {"host_band_gap_eV": 2.46, "stable_charges": [1, -1], "transition_levels": [{"charges": "+1/-1", "above_valence_band_eV": 2.05, "below_conduction_band_eV": 0.42}]}, "structure": {"cell": {"a": 12.679, "b": 7.286, "c": 6.844}, "sites": [["Mg", "4a", 0, 0.153, 0], ["Cd", "8b", 0.1608, 0.3266, 0.4818], ["Se", "8b", 0.1607, 0.327, 0.869], ["S", "4a", 0, 0.1538, 0.3571]], "relaxed_in": "r²SCAN+rVV10", "starting_structure": "a calculated one from the Alexandria database"}, "ground_state": {"method": "r²SCAN+rVV10", "program": "our DFT code", "energy_above_hull_meV_per_atom": 42, "magnetic_order": "none"}, "notes_on_the_results": {"notes": ["VASP then ran HSE06 on three of the defect's structures and on the perfect cell, with the atoms held. Those are the states that were stable in r²SCAN or might become so, and the hybrid hasn't tested any other charge. The valence-band top is the perfect cell's highest level, moved by r²SCAN's step from its k-point to the true top, and the gap of 2.5 eV is HSE06's by our DFT code.", "As the Fermi level rises through the gap, the defect's charge goes from +1 to −1. (+1/−1) lies 2.05 eV above the valence-band top and 0.42 eV below the conduction-band bottom. It takes more than one electron at once (negative U), and there the charge 0 lies 0.38 eV higher by a hydrogen-like estimate.", "Counting from the valence-band top, the study from r²SCAN+rVV10's energies, in the same gap, has (+1/−1) at 1.88 eV.", "At a charge of +1, it has 1 S at 1.36 Å. At a charge of −1, it has 1 Cd at 1.93 Å and 1 Mg at 1.94 Å.", "HSE06 often makes so wide a gap too narrow, by a few tenths of an eV or, in the widest, by over 2 eV, so levels may lie further from one edge or both than is given, and one just inside the true gap may be missed."]}, "run_times": {"this_property": ["Our DFT code, r²SCAN single point, 2 runs (12 atoms): 14 s (36 k-points) and 30 s (120 k-points) on 4 vCPUs (AMD EPYC).", "Our DFT code, r²SCAN single point with band energies, 2 runs (12 atoms, 36 k-points): 13 s (bands at 4 k-points) and 38 s (bands at 55 k-points) on 4 vCPUs (AMD EPYC).", "Our DFT code, HSE06 single point with band energies (12 atoms, 36 k-points, bands at 1 k-point): 86 s on 16 vCPUs (AMD EPYC).", "Our DFT code, r²SCAN single point with band energies (12 atoms, 64 k-points, bands at 4 k-points): 12 s on 4 vCPUs (AMD EPYC 9R45).", "Our DFT code, r²SCAN DFPT Γ-point phonons, permittivity and Born charges with their ground state (12 atoms, 60 k-points, 5×5×5 k-mesh for the density and further k-points of its own for the field's response): 7.2 min on 4 vCPUs (Intel Xeon 6975P-C).", "pydefect, finite-size charge corrections, 13 runs: 2 to 3 s each on 4 vCPUs (AMD EPYC), summing to 33 s.", "Its runs, timed or not, include those on the perfect crystal, and the semilocal search for the defect's structures."]}}